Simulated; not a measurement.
{"material": "amorphous B₆₀Si₄₀ oxide", "family": "silicate glasses and oxynitrides", "design": {"base": "B", "second": "Si", "second_percent": 40, "third": null, "third_percent": 0, "fourth": null, "fourth_percent": 0, "nitrogen": 0}, "nominal_atomic_percent": {"B": 22.22, "O": 62.96, "Si": 14.81}, "method": "One cell of this glass, which learned potentials quenched from the melt and DFT then relaxed. One cell's values scatter about the glass's. Springs kept the hot anions from pairing. So fast a quench leaves more disorder than a real glass has, and the composition may really crystallise or unmix. VASP then calculated the cells in r²SCAN+rVV10 at one k-point, without spin. A cell counts as relaxed if no force is over 0.15 eV/Å. A learned potential proposes how the ions follow a strain or a field, and directions in which it slides are pinned. That can leave one cell's modulus a fifth too high. The moduli are Voigt's averages, an upper bound. Neighbours are counted within 1.32 times the cation's usual distance to its three nearest anions, and their means are over the cations. The mean bond length averages each kind of bond's median. The formation energy is from the elements' crystals and molecules, whose runs had their own cutoff and k-meshes, with no correction. The electrons' responses are plain r²SCAN's. The spectrum is of independent electrons on a finer mesh, with the empty bands raised by HSE06's shift. Tauc's line is fitted where α is 30,000 to 200,000 per cm, and no gap is given where it ends well below the cells' lowest transitions. The index is at 633 nm, from ε∞ in a finite field, with that spectrum's dispersion.", "check_against_measurements": {"summary": "Against measurements on dense films and bulk glasses of oxides and oxynitrides, this method's mean error, and its root-mean-square error in a change, were: density 1% low and 5% (45 cases); Young's modulus 18% low and 21% (29 cases); index 1% high and 3% (34 cases); dielectric constant κ 3% low and 37% (76 cases); Tauc gap 13% low and 23% (31 cases, and 1 with no value). Over amorphous materials of all sorts, they were 1% high and 2% for 50 bond lengths, and 1% high and 13% for 53 coordination numbers. No formation energy or thermal conductivity was compared.", "properties": {"density": {"bar": "met", "least_change_taken_as_resolved": "12%"}, "Young's modulus": {"bar": "missed, with an error in a change of 21% (23% among films), against a bar of 11% and 64% for predicting no change", "least_change_taken_as_resolved": "26%"}, "refractive index": {"bar": "missed, with an error in a change of 4.1% among films, against a bar of 3.5% and 19% for predicting no change", "least_change_taken_as_resolved": "7%"}, "dielectric constant κ": {"bar": "missed, with an error in a change of 37% (45% among films), against a bar of 15% and 90% for predicting no change", "least_change_taken_as_resolved": "57%"}, "Tauc gap": {"bar": "missed, with an error in a change of 23%, against a bar of 9% and 39% for predicting no change", "least_change_taken_as_resolved": "26%"}, "mean bond length": {"bar": "missed, with an error in a change of 2.7% among films, against a bar of 2% and 22% for predicting no change", "least_change_taken_as_resolved": "4%"}, "mean coordination number": {"bar": "missed, with an error in a change of 13% (15% among films), against a bar of 10% and 69% for predicting no change", "least_change_taken_as_resolved": "17%"}}}, "atoms_in_the_cell": {"B": 22, "O": 61, "Si": 14}, "density_g_per_cm3": 2.014, "mean_coordination": 3.361, "mean_bond_length_angstrom": 1.484, "formation_energy_ev_per_atom": -2.702, "static_dielectric_constant": 3.553, "refractive_index": 1.466, "tauc_gap_ev": 8.093, "electronic_dielectric_constant": 2.127, "hse06_gap_between_levels_at_gamma_ev": 7.466, "failures": ["It gave no elastic constants. They came out unstable, which this method's noise can cause."], "structure_from_the_learned_potential": {"cubic_cell_side_angstrom": 10.957, "positions_angstrom": {"B": [[9.343, 3.861, 9.876], [10.429, 4.537, 5.151], [7.298, 2.456, 9.543], [9.488, 0.73, 7.976], [7.211, 0.425, 8.123], [3.302, 8.184, 10.146], [1.672, 7.109, 8.583], [7.084, 0.794, 1.62], [5.495, 2.332, 2.902], [1.384, 7.429, 6.246], [5.368, 7.867, 7.769], [2.272, 3.844, 10.59], [8.651, 8.069, 10.516], [0.679, 5.7, 2.049], [9.604, 1.236, 1.17], [2.361, 1.534, 9.967], [0.402, 4.893, 9.167], [4.012, 5.332, 0.684], [10.048, 2.634, 6.56], [10.136, 3.714, 1.323], [9.169, 8.578, 3.249], [5.55, 4.059, 10.077]], "O": [[2.776, 4.926, 0.269], [1.99, 0.34, 10.493], [6.654, 1.846, 2.371], [1.096, 3.97, 9.903], [9.242, 1.569, 6.891], [5.3, 9.672, 5.091], [9.453, 4.197, 0.236], [10.402, 8.307, 2.736], [4.604, 8.959, 7.522], [1.859, 0.764, 2.081], [5.628, 5.817, 3.757], [9.86, 5.738, 4.818], [8.469, 10.921, 8.427], [7.482, 8.544, 0.073], [0.208, 7.872, 5.732], [0.335, 2.743, 7.135], [6.369, 10.589, 1.469], [0.04, 4.484, 2.05], [8.273, 9.279, 2.521], [4.065, 6.261, 1.656], [1.787, 7.88, 7.489], [6.719, 8.036, 7.877], [3.37, 4.58, 4.385], [1.308, 0.399, 6.514], [3.954, 0.373, 6.646], [2.778, 1.242, 4.461], [2.678, 9.634, 5.087], [5.366, 4.616, 6.153], [6.067, 7.962, 2.175], [6.509, 10.813, 7.132], [3.963, 7.81, 3.69], [0.472, 6.632, 1.069], [8.972, 7.089, 6.895], [0.803, 4.31, 4.973], [2.151, 6.497, 5.626], [5.601, 3.214, 3.937], [0.949, 5.959, 8.532], [4.328, 8.708, 10.547], [8.307, 0.869, 0.999], [10.004, 2.424, 1.723], [6.69, 1.468, 8.84], [10.035, 4.608, 8.96], [8.849, 8.157, 4.503], [9.618, 3.563, 5.672], [2.807, 2.593, 10.733], [1.197, 9.285, 1.03], [7.166, 5.479, 7.961], [10.716, 0.632, 8.56], [8.641, 7.194, 9.467], [5.159, 4.855, 0.15], [8.616, 2.793, 9.393], [1.526, 5.991, 3.074], [2.238, 7.52, 9.778], [3.942, 10.37, 2.932], [10.561, 0.352, 0.776], [5.067, 4.184, 8.79], [6.542, 3.199, 10.399], [2.245, 1.721, 8.625], [4.265, 1.969, 2.4], [9.856, 8.433, 0.081], [4.787, 6.621, 7.805]], "Si": [[1.167, 10.903, 0.879], [7.899, 6.936, 8.064], [9.716, 7.207, 5.483], [1.958, 5.348, 4.495], [5.124, 10.21, 6.627], [3.996, 9.328, 4.165], [0.953, 1.373, 7.743], [7.011, 9.096, 1.524], [4.987, 6.948, 2.782], [3.215, 0.87, 2.937], [5.587, 5.204, 7.637], [0.014, 8.182, 1.213], [4.98, 4.56, 4.574], [2.651, 0.196, 5.69]]}}, "structure_relaxed_by_dft": {"cubic_cell_side_angstrom": 10.983, "positions_angstrom": {"B": [[9.36, 3.891, 9.899], [10.473, 4.56, 5.165], [7.312, 2.472, 9.573], [9.509, 0.738, 7.991], [7.224, 0.425, 8.149], [3.316, 8.224, 10.197], [1.703, 7.129, 8.605], [7.107, 0.789, 1.622], [5.512, 2.33, 2.904], [1.4, 7.456, 6.263], [5.391, 7.883, 7.775], [2.254, 3.846, 10.638], [8.667, 8.081, 10.541], [0.689, 5.705, 2.053], [9.634, 1.232, 1.155], [2.358, 1.534, 9.988], [0.402, 4.922, 9.189], [3.991, 5.337, 0.705], [10.068, 2.661, 6.585], [10.162, 3.731, 1.313], [9.196, 8.597, 3.258], [5.54, 4.075, 10.091]], "O": [[2.746, 4.91, 0.337], [1.986, 0.332, 10.504], [6.672, 1.845, 2.37], [1.097, 3.993, 9.922], [9.255, 1.601, 6.923], [5.295, 9.681, 5.126], [9.479, 4.232, 0.233], [10.43, 8.328, 2.732], [4.621, 8.984, 7.567], [1.879, 0.732, 2.069], [5.644, 5.831, 3.756], [9.927, 5.774, 4.83], [8.49, 10.947, 8.432], [7.5, 8.558, 0.08], [0.212, 7.912, 5.781], [0.332, 2.764, 7.163], [6.39, 10.609, 1.478], [0.037, 4.494, 2.056], [8.285, 9.283, 2.53], [4.073, 6.279, 1.664], [1.831, 7.892, 7.506], [6.745, 8.047, 7.864], [3.39, 4.598, 4.394], [1.304, 0.424, 6.516], [3.944, 0.363, 6.662], [2.784, 1.224, 4.457], [2.673, 9.65, 5.101], [5.387, 4.636, 6.155], [6.075, 7.979, 2.175], [6.505, 10.847, 7.162], [3.976, 7.821, 3.709], [0.481, 6.644, 1.076], [9.0, 7.086, 6.908], [0.82, 4.317, 4.981], [2.145, 6.517, 5.624], [5.611, 3.224, 3.933], [0.952, 5.994, 8.567], [4.317, 8.771, 10.629], [8.333, 0.857, 1.001], [10.041, 2.429, 1.678], [6.716, 1.466, 8.882], [10.058, 4.639, 8.983], [8.892, 8.182, 4.521], [9.649, 3.597, 5.694], [2.79, 2.592, 10.765], [1.2, 9.292, 1.013], [7.18, 5.491, 7.986], [10.743, 0.645, 8.574], [8.647, 7.215, 9.483], [5.12, 4.863, 0.133], [8.631, 2.82, 9.428], [1.546, 5.991, 3.073], [2.285, 7.527, 9.8], [3.952, 10.374, 2.948], [10.594, 0.339, 0.776], [5.068, 4.206, 8.798], [6.542, 3.225, 10.411], [2.244, 1.727, 8.644], [4.28, 1.952, 2.411], [9.877, 8.426, 0.086], [4.808, 6.637, 7.809]], "Si": [[1.171, 10.911, 0.864], [7.923, 6.947, 8.074], [9.756, 7.235, 5.505], [1.973, 5.358, 4.499], [5.125, 10.235, 6.658], [3.999, 9.337, 4.187], [0.954, 1.386, 7.756], [7.024, 9.113, 1.53], [4.995, 6.966, 2.787], [3.228, 0.849, 2.935], [5.603, 5.213, 7.645], [0.016, 8.191, 1.21], [5.001, 4.572, 4.577], [2.646, 0.192, 5.698]]}}, "run_times": ["melt and quench on the learned potential PET-MAD-S 1.6, 4 runs (100 atoms): 7,244 to 7,399 s each on 4 vCPUs (AMD EPYC).", "r²SCAN+rVV10 relaxation in VASP, 6 runs (97 to 100 atoms): 452 to 951 s each on 16 vCPUs (AMD EPYC, Intel Xeon).", "r²SCAN response to a field in VASP, 4 runs (97 to 100 atoms): 725 to 1,238 s each on 16 vCPUs (AMD EPYC, Intel Xeon).", "r²SCAN response to a field in VASP (again, by damped steps, as the Born charges had missed their sum rule), 3 runs (97 to 100 atoms): 1,096 to 2,250 s each on 16 vCPUs (AMD EPYC, Intel Xeon).", "r²SCAN+rVV10 force constants in VASP, 4 runs (97 to 100 atoms): 443 to 661 s each on 16 vCPUs (AMD EPYC, Intel Xeon).", "r²SCAN+rVV10 elastic constants in VASP, 5 runs (97 to 100 atoms): 650 to 1,153 s each on 16 vCPUs (AMD EPYC, Intel Xeon).", "HSE06 levels in VASP, 4 runs (97 to 100 atoms): 75 to 159 s each on 16 vCPUs (AMD EPYC, Intel Xeon).", "r²SCAN optical spectrum in VASP, 4 runs (97 to 100 atoms): 413 to 662 s each on 16 vCPUs (AMD EPYC, Intel Xeon).", "melt and quench on the learned potential PET-MAD-S 1.6 (with VASP's single points, to correct its pressure), 2 runs (97 atoms): 5,304 to 5,675 s each on 4 vCPUs (Intel Xeon).", "r²SCAN+rVV10 elastic constants in VASP, with no result: 656 s on 16 vCPUs (AMD EPYC)."]}